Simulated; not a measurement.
{"formula": "Mg2PtZn3", "space_group": "R-3m", "property": "orbital make-up of the electronic states", "method": {"name": "r²SCAN, with Löwdin's projections of the states", "program": "our DFT code", "known_error": "In our tests on 61 crystals, our DFT code and VASP agreed within 0.05 eV on a centre and 1 point on a share nine times in ten, but another choice of orbitals often changes a share by 10 to 60% of itself, and typically moves a centre by 0.1 eV, or by 0.3 for an early metal's d and 0.7 for a metal's p."}, "notes": ["Our DFT code projects the states on free atoms' orbitals, made orthogonal by Löwdin's method, and our own script averages over energy, so counts and shares are approximate.", "A shell's centre is the mean energy of the middle 80% of its filled states, over all its element's atoms, and its marks are the means around their 10% and 90% points. Its count includes its share of the bonds, so a formally empty shell has one too.", "In our tests against measurement (in arXiv:1505.05245 and arXiv:2007.11150), r²SCAN put the d states of Zn and Cd 1.6 to 3.2 eV too high.", "Energies are from the Fermi level, and states are counted down to −12 eV, or −17 for Zn 3d. A shell may have gaps between its marks, so its centre is a mean and needn't be a level. Weight in a distant band can pull a mark far out, and the centre too.", "Densities of states are of both spins, and are converged to about 5%, except beside narrow peaks and in dips. Those at the Fermi level are averaged over about 0.1 eV, so beside a steep edge they take in its tail.", "These states are calculated without spin–orbit coupling, which would split Pt 5d."], "caution": "Some of these results are doubtful; see the notes after them.", "structure": {"cell": {"a": 5.077, "c": 12.81}, "sites": [["Mg", "6c", 0, 0, 0.3712], ["Pt", "3a", 0, 0, 0], ["Zn", "9d", 0.5, 0, 0.5]], "relaxed_in": "r²SCAN", "starting_structure": "a calculated one from the Alexandria database"}, "values": {"filled_shells": {"Pt 5d": {"electrons_per_atom": 9.4, "centre_eV": -3.73, "lower_mark_eV": -5.6, "upper_mark_eV": -2.4}, "Zn 3d": {"electrons_per_atom": 10.0, "centre_eV": -7.79, "lower_mark_eV": -8.3, "upper_mark_eV": -7.3}}, "states_at_the_fermi_level_per_eV_per_atom": 0.27, "mean_states_per_eV_per_atom_in_ranges_from_the_fermi_level": {"−1.5 to 0 eV": 0.32, "−0.3 to 0 eV": 0.26, "0 to 0.3 eV": 0.23, "0 to 1.5 eV": 0.23}, "shares_at_the_fermi_level_percent": {"Pt 5d": 12, "Zn 3d": 1, "the rest": 87}, "states_at_the_fermi_level_per_eV_per_atom_of_its_element": {"Pt 5d": 0.19, "Zn 3d": 0.006}}, "ground_state": {"method": "r²SCAN", "program": "our DFT code", "energy_above_hull_meV_per_atom": 0, "magnetic_order": "none"}, "notes_on_the_results": {"notes": ["Within 1.5 eV of the Fermi level the density of states, per eV and atom and averaged over about 0.1 eV, is highest (0.46) at −0.85 eV. It stays above half of that from −1.48 to +0.13 eV. Within 1.5 eV of the Fermi level it is lowest (0.20) at +0.30 eV.", "The rest of the states lies in shells that aren't named, such as most elements' outer s, or in no orbital, as between the atoms. At the Fermi level it is so large that the named shells are a poor description. Most metals' empty p shells aren't projected on, so their neighbours' counts and shares take in part of that weight.", "The remaining notes are on the crystal's structure and ground state.", "The crystal's relaxation began in space group C2/m with 6 atoms in the primitive cell, and ended within 0.03 Å of the higher symmetry of space group R-3m."]}, "run_times": {"this_property": ["Our DFT code, r²SCAN single point with density of states (6 atoms, 10×10×10 k-mesh, 18×18×18 k-mesh for the density of states): 29 s on 16 vCPUs (AMD EPYC)."]}}